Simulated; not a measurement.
{"formula": "Rb3SiTe3", "space_group": "C2/m", "property": "band gap", "method": {"name": "HSE06, without phonons or spin–orbit coupling, but for the values that name the coupling", "program": "dft", "known_error": "In our tests on 150 semiconductors to which it gave 1 to 4 eV, HSE06 missed the measured gap by 0.3 eV on average, and was up to about 1 eV too narrow in ionic ones."}, "notes": ["HSE06's band edges were sought on its k-mesh, at points where the ground state's bands lie at or near their edges, and where its own levels pointed to a narrower gap. So a place that symmetry doesn't fix is usually taken from those bands, and is only rough.", "The change that spin–orbit coupling makes to the gap is from HSE06 made self-consistent with it.", "In our tests on 16 gaps under 4 eV, HSE06 with the coupling was 0.2 eV narrower than measured on average, and it can be 1 eV narrower in an ionic crystal.", "Coordinates of k are in the reciprocal axes of the conventional cell."], "caution": "The crystal's structure or ground state is in some doubt; see the notes after the results.", "structure": {"cell": {"a": 9.866, "b": 14.046, "c": 9.05, "beta": 116.32}, "sites": [["Rb", "4e", 0.25, 0.25, 0], ["Rb", "4h", 0, 0.1618, 0.5], ["Rb", "4i", 0.2868, 0, 0.3244], ["Si", "4i", 0.3949, 0, 0.8638], ["Te", "4i", 0.1436, 0, 0.8776], ["Te", "8j", 0.0941, 0.3535, 0.2921]], "relaxed_in": "r²SCAN+rVV10", "starting_structure": "a calculated one from the Open Quantum Materials Database"}, "values": {"band_gap_eV": 2.57, "gap_type": "indirect", "valence_top_at": "zone-boundary point k = (0, 1, 0)", "conduction_bottom_at": "near k = (0.32, 0, 0.33)", "least_direct_gap_eV": 2.83, "least_direct_gap_at": "near k = (0.41, 0, 0.28)", "band_gap_with_spin_orbit_eV": 2.48, "least_direct_gap_with_spin_orbit_eV": 2.68}, "ground_state": {"method": "r²SCAN+rVV10", "program": "dft", "energy_above_hull_meV_per_atom": 0, "band_gap_eV": 2.12, "band_gap_with_spin_orbit_eV": 2.04, "magnetic_order": "none"}, "notes_on_the_results": {"notes": ["The remaining notes are on the crystal's structure and ground state.", "Learned potentials relaxed some other structures of this formula and put them higher, and DFT didn't calculate them, so one may still be lower."]}, "run_times": {"this_property": ["HSE06 single point with band energies (14 atoms, 3×3×3 k-mesh, bands at 7 k-points): 25 s on 32 vCPUs (Intel Xeon).", "HSE06 single point with band energies (14 atoms, 9 k-points, bands at 3 k-points): 13 s on 16 vCPUs (Intel Xeon).", "HSE06+SOC single point with band energies (14 atoms, 9 k-points, bands at 3 k-points): 55 s on 32 vCPUs (Intel Xeon).", "Together these used 46 vCPU-minutes."]}}